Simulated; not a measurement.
{"formula": "CsZnInCl4", "space_group": "P2_1/m", "property": "spin–orbit splittings at the band edges", "method": {"name": "r²SCAN with spin–orbit coupling", "program": "dft", "known_error": "In our tests on 11 semiconductors with no atom heavier than tellurium, r²SCAN's split-off energies were typically 5% under the measured ones (in Carrier and Wei, arXiv:cond-mat/0403409), while its gaps are usually too narrow, and its spin splittings have had only one test against measurement (Sakano et al., arXiv:1205.3005)."}, "notes": ["The bands, and so the gap, were made self-consistent with spin–orbit coupling, with no atom moved.", "The crystal has an inversion, which with time reversal keeps every level twofold, so no band's spins are split.", "Coordinates of k are in the reciprocal axes of the conventional cell.", "The remaining notes are on the crystal's structure and ground state.", "The gap of a halide in r²SCAN+rVV10 is typically 25 to 35% too narrow, by our tests."], "structure": {"cell": {"a": 6.362, "b": 7.069, "c": 9.44, "beta": 102.86}, "sites": [["Cs", "2e", 0.2304, 0.25, 0.099], ["Zn", "2e", 0.4002, 0.25, 0.7143], ["In", "2e", 0.8367, 0.25, 0.4967], ["Cl", "2e", 0.3634, 0.25, 0.4676], ["Cl", "2e", 0.75, 0.25, 0.8277], ["Cl", "4f", 0.2434, 0.5124, 0.7795]], "relaxed_in": "r²SCAN+rVV10", "starting_structure": "a calculated one from the Alexandria database"}, "values": {"r²SCAN_gap_without_the_coupling_eV": 3.2, "r²SCAN_gap_with_the_coupling_eV": 3.18, "valence_top_at": "zone-boundary point k = (0.5, 0.5, −0.5)", "conduction_bottom_at": "near k = (0.5, 0.23, −0.5)", "valence_spin_splitting_meV": 0, "valence_spin_splitting_coefficient_α_eV_Å": 0, "conduction_spin_splitting_meV": 0, "conduction_spin_splitting_coefficient_α_eV_Å": 0}, "ground_state": {"method": "r²SCAN+rVV10", "program": "dft", "energy_above_hull_meV_per_atom": 3, "magnetic_order": "none"}, "notes_on_the_results": {"notes": ["Without the coupling, neither edge is a threefold level that lies clear of the other bands, so no split-off energy is given."]}, "run_times": {"this_property": ["r²SCAN single point, 2 runs (14 atoms): 7 s (24 k-points) and 26 s (90 k-points) on 4 vCPUs (Intel Xeon).", "r²SCAN single point with band energies, 2 runs (14 atoms, 24 k-points): 16 s (bands at 80 k-points) and 19 s (bands at 34 k-points) on 16 vCPUs (Intel Xeon).", "r²SCAN single point with band energies (14 atoms, 24 k-points, bands at 27 k-points): 19 s on 4 vCPUs (Intel Xeon).", "r²SCAN+SOC single point with band energies (14 atoms, 24 k-points, with a search for the band edges over many further k-points): 30 s on 16 vCPUs (Intel Xeon).", "Together these used 21 vCPU-minutes."]}}